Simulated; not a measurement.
{"formula": "Y2GeCl8", "space_group": "C2/m", "property": "relaxed structure and formation energy", "method": {"name": "r²SCAN+rVV10", "program": "dft", "known_error": "On layered crystals in our tests, it missed measured formation enthalpies by 0.08 eV per atom and volumes by 1.9% on average. Its competing phases and elements may have used any of our builds. Put on one zero, their energies agreed within 0.13 meV per atom in nine of ten, but about one magnetic run in fifty ended in another state."}, "notes": ["A learned potential took the relaxation's first steps, and DFT finished it. No distortion of lower symmetry was looked for, except any that an order of spins or orbitals brings, so the crystal may be unstable against one.", "The hull is built from a list of measured and predicted phases of these elements, in the same method. Most of those were relaxed by a learned potential and then loosely by DFT, which in a few left the potential's cell as it was.", "In our tests the cohesive energies of 22 transition metals missed by 0.4 eV per atom on average, and a compound carries its elements' errors in proportion.", "A label such as Cl1 counts that element's sites, in the structure's order.", "Our list of phases has no other structure of this formula, so none was compared.", "The gap of a halide in r²SCAN+rVV10 is typically 25 to 35% too narrow, by our tests."], "structure": {"cell": {"a": 20.082, "b": 3.813, "c": 7.152, "beta": 93.08}, "sites": [["Y", "4i", 0.3414, 0, 0.6695], ["Ge", "2a", 0, 0, 0], ["Cl", "4i", 0.111, 0, 0.5399], ["Cl", "4i", 0.1341, 0, 0.0448], ["Cl", "4i", 0.2596, 0, 0.3148], ["Cl", "4i", 0.4832, 0, 0.747]], "relaxed_in": "r²SCAN+rVV10", "before_relaxation": {"source": "a calculated one from the Alexandria database", "space_group": "C2/m", "cell": {"a": 21.601, "b": 3.841, "c": 7.871, "beta": 100.57}, "sites": [["Y", "4i", 0.3423, 0, 0.6636], ["Ge", "2a", 0, 0, 0], ["Cl", "4i", 0.1186, 0, 0.5241], ["Cl", "4i", 0.1274, 0, 0.0679], ["Cl", "4i", 0.2524, 0, 0.3308], ["Cl", "4i", 0.4798, 0, 0.7602]]}}, "values": {"formation_energy_eV_per_atom": -2.183, "energy_above_hull_meV_per_atom": 47, "cohesive_energy_eV_per_atom": 4.3, "band_gap_eV": 3.1, "gap_is_direct": false, "least_direct_gap_eV": 3.35, "density_g_per_cm3": 3.24, "volume_Å3_per_atom": 24.86, "magnetic_order": "none", "dimensions_of_bonding": 2, "is_polar": false, "nearest_neighbours_Å": {"Ge–Cl": 2.64, "Y–Cl": 2.64}, "neighbours": {"Y": "8 Cl at 2.64 to 2.95 Å", "Ge": "6 Cl (4 at 2.64 and 2 at 2.70 Å) [GeCl₆ octahedron, angles 80 to 100°]", "Cl1": "2 Y at 2.64 Å (93° apart)", "Cl2": "1 Ge at 2.70 Å and 2 Y at 2.82 Å", "Cl3": "3 Y (2 at 2.79 and 1 at 2.95 Å)", "Cl4": "2 Ge at 2.64 Å and 1 Y at 2.87 Å"}, "shortest_distances_of_other_pairs_Å": {"Y–Y": 3.81, "Ge–Ge": 3.81}, "lowest_mixture_of_other_formulas": [{"formula": "YCl3", "space_group": "Cmcm", "share_of_atoms": 0.727, "formation_energy_eV_per_atom": -2.705, "structure_is_from": "our own calculations"}, {"formula": "GeCl4", "space_group": "P2_1/c", "share_of_atoms": 0.227, "formation_energy_eV_per_atom": -1.155, "structure_is_from": "the Materials Project"}, {"formula": "Ge", "share_of_atoms": 0.045}], "energy_above_that_mixture_meV_per_atom": 47}, "notes_on_the_results": {"notes": ["Through its 8 Cl, Y shares faces with 2 Y, and edges with 2 Y and 2 Ge. Through its 6 Cl, Ge shares edges with 4 Y and 2 Ge.", "The strongest bonds, judged by their lengths, form layers, and the shortest contact between those is Cl–Cl at 3.58 Å.", "The formation energy is relative to hcp Y (ferromagnetic in r²SCAN+rVV10, unlike the real metal; the moments lower that metal by about 40 meV per Y atom), diamond Ge and Cl₂ molecules.", "The YCl₃ in the mixture lies 29 meV per atom below a measured form, which is in space group C2/m (COD 1528118).", "No moments survive from a start with parallel spins.", "The band gap is indirect, from a point near k = (0.94, 0.24, −0.49) to Γ. The least direct gap lies at a point near k = (0.58, 0, 0.11). Here k is in the reciprocal axes of the conventional cell."]}, "run_times": {"relaxation_and_ground_state": ["The learned potential PET-MAD, first guess at the structure, which DFT may not use (11 atoms): 20 s on 4 vCPUs (Intel Xeon).", "r²SCAN+rVV10 single point (11 atoms, 36 k-points, spin-polarised): 24 s on 4 vCPUs (Intel Xeon).", "r²SCAN+rVV10 relaxation, 3 runs (11 atoms): from 7 s (36 k-points, 2 steps) to 10 s (36 k-points, 8 steps) on 16 vCPUs (Intel Xeon), summing to 25 s.", "r²SCAN+rVV10 single point with band energies, 2 runs (11 atoms, 36 k-points): 9 s (bands at 99 k-points) and 10 s (bands at 44 k-points) on 16 vCPUs (Intel Xeon).", "r²SCAN+rVV10 single point with band energies (11 atoms, 36 k-points, bands at 15 k-points): 13 s on 4 vCPUs (Intel Xeon).", "Together these used 16 vCPU-minutes."]}}